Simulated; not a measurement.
{"formula": "Ba2Zn4Ga", "space_group": "P2_1/m", "property": "relaxed structure and formation energy", "method": {"name": "r²SCAN", "program": "dft", "known_error": "On alloys and other crystals with few anions or none in our tests, it missed measured formation enthalpies by 0.05 eV per atom and volumes by 1.5% on average. Its competing phases and elements may have used any of our builds. Put on one zero, their energies agreed within 0.13 meV per atom in nine of ten, but about one magnetic run in fifty ended in another state."}, "notes": ["The hull is built from a list of measured and predicted phases of these elements, in the same method. Most of those were relaxed by a learned potential and then loosely by DFT, which in a few left the potential's cell as it was.", "The states at the Fermi level are averaged over about 0.1 eV.", "A label such as Ba1 counts that element's sites, in the structure's order.", "The formation energy is relative to bcc Ba, hcp Zn and α-Ga.", "Our list of phases has no other structure of this formula, so none was compared."], "caution": "Some of these results are doubtful; see the notes after them.", "values": {"formation_energy_eV_per_atom": -0.26, "energy_above_hull_meV_per_atom": 62, "cohesive_energy_eV_per_atom": 2.09, "band_gap_eV": 0.0, "states_at_fermi_level_per_eV_per_atom": 0.6, "unenhanced_sommerfeld_coefficient_mJ_per_K2_per_mol_of_atoms": 1.41, "density_g_per_cm3": 5.62, "volume_Å3_per_atom": 25.56, "magnetic_order": "none", "dimensions_of_bonding": 3, "is_polar": false, "nearest_neighbours_Å": {"Zn–Ga": 2.52, "Zn–Zn": 2.55, "Ba–Zn": 3.26, "Ba–Ga": 3.35}, "neighbours": {"Ba1": "3 Ga (1 at 3.35 and 2 at 4.10 Å), 11 Zn at 3.37 to 3.77 Å and 3 Ba (2 at 3.81 and 1 at 4.02 Å)", "Ba2": "9 Zn at 3.26 to 3.78 Å, 4 Ga (1 at 3.46, 2 at 3.70 and 1 at 3.86 Å) and 3 Ba (1 at 4.02 and 2 at 4.22 Å)", "Zn1": "1 Ga at 2.52 Å, 2 Zn at 2.55 Å and 5 Ba (4 at 3.26 to 3.37 and 1 at 3.78 Å)", "Zn2": "4 Zn (2 at 2.57 and 2 at 2.58 Å), 5 Ba at 3.43 to 3.66 Å and 1 Ga at 3.56 Å", "Zn3": "1 Ga at 2.55 Å, 4 Zn at 2.55 to 2.62 Å and 5 Ba (1 at 3.57, 3 at 3.65 and 1 at 3.77 Å) [2 more Zn at 3.56 to 3.67 Å]", "Ga": "3 Zn (1 at 2.52 and 2 at 2.55 Å) and 7 Ba at 3.35 to 4.10 Å [1 more Zn at 3.56 Å]"}, "lowest_mixture_of_other_formulas": [{"formula": "BaZn5", "space_group": "Cmcm", "share_of_atoms": 0.665, "formation_energy_eV_per_atom": -0.26, "structure_is_from": "the Materials Project"}, {"formula": "Ba8Ga7", "space_group": "P2_13", "share_of_atoms": 0.306, "formation_energy_eV_per_atom": -0.468, "structure_is_from": "the Materials Project"}, {"formula": "Ba2Zn3", "space_group": "Immm", "share_of_atoms": 0.029, "formation_energy_eV_per_atom": -0.215, "structure_is_from": "Alexandria"}], "energy_above_that_mixture_meV_per_atom": 62}, "structure": {"cell": {"a": 6.731, "b": 6.288, "c": 8.535, "beta": 97.81}, "sites": [["Ba", "2e", 0.0971, 0.25, 0.4093], ["Ba", "2e", 0.7887, 0.25, 0.9713], ["Zn", "2e", 0.3504, 0.25, 0.0944], ["Zn", "2e", 0.6298, 0.25, 0.572], ["Zn", "4f", 0.4303, 0.5421, 0.6914], ["Ga", "2e", 0.227, 0.25, 0.8021]], "relaxed_in": "r²SCAN", "before_relaxation": {"source": "a calculated one from the Alexandria database", "space_group": "P2_1/m", "cell": {"a": 6.391, "b": 6.439, "c": 9.092, "beta": 106.45}, "sites": [["Ba", "2e", 0.122, 0.25, 0.4049], ["Ba", "2e", 0.7644, 0.25, 0.983], ["Zn", "2e", 0.3124, 0.25, 0.0847], ["Zn", "2e", 0.6842, 0.25, 0.5926], ["Zn", "4f", 0.4283, 0.5356, 0.691], ["Ga", "2e", 0.1643, 0.25, 0.7822]]}}, "notes_on_the_results": {"notes": ["DFT reaches this structure both by itself and after a learned potential has taken the relaxation's first steps. No distortion of lower symmetry was looked for, except any that an order of spins or orbitals brings, so the crystal may be unstable against one.", "The crystal's relaxation moved far from the starting structure.", "No lower state came from starting with parallel spins."]}, "run_times": {"relaxation_and_ground_state": ["The learned potential PET-MAD, first guess at the structure, which DFT may not use (14 atoms): 10 s on 4 vCPUs (AMD EPYC).", "r²SCAN single point, 3 runs (14 atoms): from 22 s (96 k-points, light settings) to 68 s (30 k-points, spin-polarised) on 4 vCPUs (Intel Xeon), summing to 2.4 min.", "r²SCAN single point, 3 runs (14 atoms): from 21 s (96 k-points, spin-polarised, light settings) to 26 s (240 k-points) on 16 vCPUs (Intel Xeon), summing to 69 s.", "r²SCAN relaxation, 3 runs (14 atoms): from 13 s (48 k-points, 8 steps) to 35 s (120 k-points, 7 steps) on 16 vCPUs, summing to 61 s.", "r²SCAN single point with band energies (14 atoms, 150 k-points, bands at 208 k-points): 36 s on 16 vCPUs (Intel Xeon).", "Together these used 55 vCPU-minutes."]}}